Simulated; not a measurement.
{"series": "Capture at the levels of Ru_i in monoclinic HfO₂", "what_changes": "the charge", "about": "These values are gathered from the members' own records, and the series may have further members that aren't given here. A pair of members is compared in the methods that have both. The methods disagree on it if two put it in opposite orders, each by more than any stated margin, and it's otherwise too close to tell if one is within that margin. Signs are counted likewise. A percentage is null where the mean size is within the margin. Agreement between methods doesn't show that they're right.", "quantities": [{"quantity": "the level above the valence band, in eV", "methods_and_checks": ["DFT, in supercells of 120 to 224 sites, with the screened hybrid HSE06, r²SCAN with 1/ε∞ of exact exchange (DD-r²SCAN), the middle-range hybrid HISS and plain r²SCAN. Each has its own band edges and its own curves, along the line between the two charges' minima. A small v is a vacancy. HSE06's levels passed their lab check, missing 55 measured ones, mostly in Si, Ge and GaN, by 0.13 eV on average (10% of the gap), while HISS's and r²SCAN's failed it. HSE06's differences within a host missed by 0.14 eV, nearly their own mean size, its only three in oxides were about 0.4 eV too shallow, and no gate oxide or silicon nitride was checked."], "members": [{"member": "(+4/+3)", "note": "Its own record has further notes.", "HSE06": 0.94, "DD-r²SCAN": 1.38, "HISS": 1.3, "r²SCAN": 0.41}, {"member": "(+3/+2)", "note": "Its own record has further notes.", "HSE06": 1.82, "DD-r²SCAN": 2.12, "HISS": 2.26, "r²SCAN": 1.13}, {"member": "(+2/+1)", "note": "Its own record has further notes.", "HSE06": 2.71, "DD-r²SCAN": 3.2, "HISS": 3.33, "r²SCAN": 1.99}, {"member": "(+1/0)", "HSE06": 3.89, "DD-r²SCAN": 4.48, "HISS": 4.71, "r²SCAN": 3.07}, {"member": "(-1/-2)", "note": "-1 is never the stable charge.", "HSE06": 4.75, "DD-r²SCAN": 5.34, "HISS": 5.63, "r²SCAN": 3.86}], "agreement": {"margin": 0.03, "all methods": {"on_each_member's_sign": {"agree": 5, "disagree": 0}, "on_each_pair's_order": {"agree": 10, "disagree": 0}}, "DD-r²SCAN against HSE06": {"on_each_member's_sign": {"agree": 5, "disagree": 0}, "on_each_pair's_order": {"agree": 10, "disagree": 0}, "mean_difference": 0.482, "mean_absolute_difference_as_percent_of_the_mean_size": 17.1, "mean_absolute_difference_in_changes_between_members_as_percent_of_their_mean_size": 7.5}, "HISS against HSE06": {"on_each_member's_sign": {"agree": 5, "disagree": 0}, "on_each_pair's_order": {"agree": 10, "disagree": 0}, "mean_difference": 0.624, "mean_absolute_difference_as_percent_of_the_mean_size": 22.1, "mean_absolute_difference_in_changes_between_members_as_percent_of_their_mean_size": 14.7}, "r²SCAN against HSE06": {"on_each_member's_sign": {"agree": 5, "disagree": 0}, "on_each_pair's_order": {"agree": 10, "disagree": 0}, "mean_difference": -0.73, "mean_absolute_difference_as_percent_of_the_mean_size": 25.9, "mean_absolute_difference_in_changes_between_members_as_percent_of_their_mean_size": 8.8}}}, {"quantity": "the mean of the two charges' relaxation energies, in eV", "methods_and_checks": ["DFT, in supercells of 120 to 224 sites, with the screened hybrid HSE06, r²SCAN with 1/ε∞ of exact exchange (DD-r²SCAN), the middle-range hybrid HISS and plain r²SCAN. Each has its own band edges and its own curves, along the line between the two charges' minima. A small v is a vacancy. These missed their lab check: 20 in HSE06, mostly in GaN, were too large by 0.17 eV on average (53% of their mean), as an offset and not a factor, though changes within a host were good to 28%."], "members": [{"member": "(+4/+3)", "note": "Its own record has further notes.", "HSE06": 0.94, "DD-r²SCAN": 0.97, "HISS": 1.02, "r²SCAN": 0.85}, {"member": "(+3/+2)", "note": "Its own record has further notes.", "HSE06": 1.82, "DD-r²SCAN": 1.79, "HISS": 1.95, "r²SCAN": 1.58}, {"member": "(+2/+1)", "note": "Its own record has further notes.", "HSE06": 0.87, "DD-r²SCAN": 0.9, "HISS": 0.93, "r²SCAN": 0.81}, {"member": "(+1/0)", "HSE06": 0.92, "DD-r²SCAN": 0.94, "HISS": 0.96, "r²SCAN": 0.89}, {"member": "(-1/-2)", "note": "-1 is never the stable charge.", "HSE06": 0.96, "r²SCAN": 0.92}]}, {"quantity": "the classical barrier to capturing an electron, in eV, where the level is in the gap and the curves give one under 2.5", "methods_and_checks": ["DFT, in supercells of 120 to 224 sites, with the screened hybrid HSE06, r²SCAN with 1/ε∞ of exact exchange (DD-r²SCAN), the middle-range hybrid HISS and plain r²SCAN. Each has its own band edges and its own curves, along the line between the two charges' minima. A small v is a vacancy. These missed their lab check: half of 16 in HSE06 were 0.12 to 2.3 eV where the measured activation energy is under 0.09, so a high one doesn't show that the real capture is slow."], "members": [{"member": "(+4/+3)", "note": "Its own record has further notes. HSE06's is over 2.5."}, {"member": "(+3/+2)", "note": "Its own record has further notes. HSE06's, DD-r²SCAN's, HISS's and r²SCAN's rest on an extended curve."}, {"member": "(+2/+1)", "note": "Its own record has further notes."}, {"member": "(+1/0)"}, {"member": "(-1/-2)", "note": "-1 is never the stable charge.", "HSE06": 0.0, "DD-r²SCAN": 0.02, "HISS": 0.0, "r²SCAN": 0.01}]}, {"quantity": "the classical barrier to capturing a hole, in eV, where the level is in the gap and the curves give one under 2.5", "methods_and_checks": ["DFT, in supercells of 120 to 224 sites, with the screened hybrid HSE06, r²SCAN with 1/ε∞ of exact exchange (DD-r²SCAN), the middle-range hybrid HISS and plain r²SCAN. Each has its own band edges and its own curves, along the line between the two charges' minima. A small v is a vacancy. These missed their lab check: half of 16 in HSE06 were 0.12 to 2.3 eV where the measured activation energy is under 0.09, so a high one doesn't show that the real capture is slow."], "members": [{"member": "(+4/+3)", "note": "Its own record has further notes.", "HSE06": 0.0, "DD-r²SCAN": 0.06, "HISS": 0.03, "r²SCAN": 0.06}, {"member": "(+3/+2)", "note": "Its own record has further notes.", "HSE06": 0.07, "r²SCAN": 0.0}, {"member": "(+2/+1)", "note": "Its own record has further notes."}, {"member": "(+1/0)", "note": "HSE06's is over 2.5. r²SCAN's rests on an extended curve."}, {"member": "(-1/-2)", "note": "-1 is never the stable charge. HSE06's is over 2.5."}]}]}